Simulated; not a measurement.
{"material": "amorphous SiO₂/largely crystalline HfO₂ with an oxide layer of 50% Tc and 50% Yb", "family": "dipole layers between amorphous silica and largely crystalline hafnia", "design": {"dopant": "Tc", "codopant": "Yb", "share": 50}, "added_cations_1e14_per_cm2": {"Tc": 3.63, "Yb": 3.63}, "method": "Learned potentials made this structure. NEP89 quenched the two films, and PET-MAD relaxed them, and then, with every mass set to 25 u, melted the middle of the stack at 5000 K, held it at 3200 K for 4.5 ps, cooled it to 1400 K in 9 ps and then to 100 K, and relaxed it. r²SCAN in VASP at 420 eV (PAW, Γ point, dipole correction) then relaxed it for up to 12 steps, towards 0.12 eV/Å. Atoms tagged 0 stayed where the potentials put them, and those tagged 2 moved as one body. A threshold shift is the vacuum step of a blank, which is the same stack with a layer of HfO₂, less this stack's. The learned potential is poor for open 4f shells, so it melted Lu in place of Yb, and only the DFT relaxation tells the two apart. There Yb is trivalent, with its 4f electrons held in the core, so their levels are left out of the gap. In trials with Tc alone, no chain of bonds joined the silica to the hafnia in 8 of 11 cells. The shift of such a cell is that of two separate faces with the oxide between them, and not of a bonded gate stack. Our DFT code has no PAW file of Eu, Gd or Yb with 4f in the core, so VASP calculated these cells. The undoped ones are our DFT code's.", "check_against_measurements": "This method missed its check: for six elements, differences between mean shifts were 0.32 V off, where 0.25 was allowed and predicting no change gives 0.44. That supports a large change's direction, and not its size. The other quantities are unchecked. No measured shift was compared for Tc. No measured shift was compared for Yb.", "limits": "There is no silicon channel, gate metal or fixed charge, and the layer was put at the interface by hand. The potentials have no explicit long-range electrostatics. PET-MAD's energies favour large dipoles more than r²SCAN's do, so it probably exaggerates differences between layers. The slab's free faces can set its gap. The melt's height is fixed by an assumed volume for each oxide, which the added thickness mostly repeats.", "note": "This is one small glass. Its step scatters from glass to glass by 0.6 to 1.2 V, depending on the layer, so only the mean of many is a prediction. A state's shares are of its weight inside VASP's PAW spheres, and another division would give other shares.", "zero_of_the_shifts": "The blank only adds HfO₂ to HfO₂, which should shift nothing, yet its vacuum step lies 0.26 ± 0.05 V from that of the stack with no layer, for an unknown cause. So the zero of these shifts is unsure by about that much, and those from the blank were mostly more negative than the measured ones.", "r2SCAN": {"vacuum_step_hafnia_less_silica_eV": -0.663, "slab_gap_eV": 0.497, "highest_filled_state_shares": {"O": 0.95, "Si": 0.0, "Hf": 0.05, "Yb": 0.0, "Tc": 0.0}, "lowest_empty_state_shares": {"O": 0.3, "Si": 0.0, "Hf": 0.0, "Yb": 0.08, "Tc": 0.61}, "threshold_shift_V": -1.281, "largest_force_left_eV_per_angstrom": 1.476, "dopants": {"Tc": {"effective_coordination_number": 4.07, "oxygen_bond_angstrom": 1.727, "share_of_its_oxygens_on_Si": 0.06, "share_of_its_oxygens_on_Hf": 0.24}, "Yb": {"effective_coordination_number": 4.69, "oxygen_bond_angstrom": 2.155, "share_of_its_oxygens_on_Si": 0.33, "share_of_its_oxygens_on_Hf": 0.22}}, "Si_O_Si_bridges": 43, "oxygens_on_one_Si": 10, "O_O_bonds": 0}, "structure_from_the_learned_potentials": {"cell_angstrom": [10.5, 10.5, 31.0], "elements": "O O O O O Si Si O Si Si Si Si O O O O O O Si O O O Si O Si Si O Si Si O O O O O O Si O O O O Si O O O O Si Si Si O O O Si Si Si O O O O O O O Si O O O Si O O Si Si O O Hf Hf O Hf Hf O Hf O O O O O Hf O O O O Hf O O Hf Hf Hf Hf Hf O Hf O O Hf Hf O O O O O O O O Hf O O Hf O Hf O O O O O Hf O O Hf O O O O O Hf O O O O Hf O Hf O O O Hf O Yb O O Yb O O O Tc Tc O O Tc O O O O O O Tc O O O O O O Yb Yb O", "tags": "1110001010101101001111000100110001011100111010110101001111011100011100002121211222111211111221211111222121112222222222212111111221222111211212221111111111111111111111111111", "positions_angstrom": [[8.734, 10.312, 10.613], [1.71, 8.162, 10.404], [10.081, 5.818, 13.639], [3.056, 2.138, 5.4], [9.836, 2.84, 7.693], [6.588, 8.017, 8.649], [9.862, 6.808, 12.372], [6.633, 6.939, 7.445], [3.06, 8.238, 9.534], [5.746, 5.693, 6.957], [6.472, 3.383, 11.178], [9.728, 3.36, 6.138], [10.118, 8.31, 9.273], [7.576, 9.186, 19.954], [7.892, 8.933, 8.495], [1.41, 2.583, 14.632], [4.562, 0.267, 6.567], [6.863, 2.815, 7.633], [7.591, 6.3, 10.638], [1.798, 2.429, 12.042], [7.701, 2.335, 11.131], [6.495, 7.353, 10.111], [1.737, 2.535, 6.233], [1.404, 1.349, 7.31], [3.181, 6.99, 6.813], [10.187, 6.67, 9.55], [0.522, 5.616, 8.642], [4.098, 9.515, 7.434], [0.396, 2.841, 18.678], [3.307, 4.028, 13.572], [2.936, 9.624, 8.585], [5.341, 8.984, 8.323], [10.031, 4.957, 6.263], [9.863, 1.436, 12.296], [1.696, 6.51, 6.412], [0.789, 1.334, 11.445], [4.161, 8.088, 10.706], [2.638, 8.114, 12.798], [3.284, 7.019, 8.447], [5.412, 4.876, 8.319], [2.588, 2.56, 13.497], [0.54, 1.586, 9.845], [7.008, 4.847, 10.851], [1.871, 3.975, 7.002], [5.652, 3.559, 12.559], [6.883, 3.196, 6.038], [1.446, 8.748, 11.905], [4.767, 4.707, 13.403], [3.531, 8.483, 6.311], [1.737, 0.181, 18.017], [0.426, 2.668, 5.278], [4.169, 7.697, 12.312], [5.512, 3.273, 8.433], [0.095, 1.511, 8.265], [8.646, 6.191, 9.414], [8.275, 6.88, 12.002], [0.101, 6.212, 11.063], [1.414, 10.357, 11.748], [6.562, 4.777, 5.908], [5.173, 8.705, 13.019], [0.023, 8.284, 12.555], [9.125, 9.625, 9.184], [9.449, 0.382, 8.167], [4.343, 6.039, 6.233], [8.344, 2.953, 5.43], [8.373, 0.968, 11.737], [5.478, 2.871, 9.985], [4.55, 6.12, 12.577], [0.892, 5.282, 7.103], [4.426, 1.811, 6.191], [4.299, 2.592, 7.614], [5.72, 2.302, 5.343], [7.396, 1.724, 25.292], [0.45, 2.89, 21.641], [2.143, 0.58, 25.712], [0.411, 7.982, 21.507], [3.895, 1.731, 25.292], [5.786, 9.4, 21.99], [9.12, 0.164, 20.428], [2.14, 5.834, 25.72], [0.393, 2.984, 23.713], [9.143, 8.274, 25.661], [9.125, 6.823, 21.937], [7.382, 1.252, 20.135], [3.816, 2.82, 21.612], [5.648, 0.58, 25.715], [3.695, 1.388, 13.575], [3.88, 9.439, 20.182], [5.585, 1.627, 21.87], [7.386, 2.706, 21.623], [0.428, 9.532, 20.12], [0.391, 5.509, 23.905], [3.891, 6.984, 25.289], [2.215, 0.119, 20.381], [9.144, 9.642, 24.183], [5.689, 5.363, 20.276], [7.368, 7.962, 21.622], [5.617, 4.123, 22.019], [9.078, 5.414, 20.467], [10.0, 2.581, 17.387], [9.141, 5.832, 25.722], [0.392, 1.727, 25.292], [5.644, 9.645, 24.187], [2.098, 4.035, 22.096], [5.643, 5.836, 25.719], [0.332, 1.578, 19.776], [5.836, 7.005, 17.007], [0.638, 5.77, 16.228], [7.396, 0.259, 23.894], [5.642, 3.022, 25.667], [9.144, 3.019, 25.675], [2.142, 9.648, 24.183], [2.14, 8.275, 25.655], [0.392, 8.235, 23.702], [7.394, 6.981, 25.292], [0.392, 0.262, 23.897], [9.143, 4.391, 24.2], [7.402, 2.982, 23.714], [5.639, 8.276, 25.661], [2.097, 9.404, 22.035], [3.894, 8.236, 23.703], [7.427, 6.594, 19.856], [3.731, 3.846, 18.169], [2.044, 6.925, 21.394], [3.729, 7.385, 15.29], [5.58, 0.21, 20.441], [2.075, 1.569, 21.746], [7.398, 8.231, 23.705], [3.892, 5.508, 23.906], [9.228, 1.641, 21.815], [3.896, 0.262, 23.899], [5.643, 4.396, 24.197], [2.145, 3.022, 25.667], [0.557, 8.368, 17.151], [9.255, 4.157, 22.099], [3.252, 5.593, 17.304], [0.391, 6.983, 25.289], [5.701, 6.795, 21.837], [3.848, 7.786, 21.387], [9.142, 0.575, 25.713], [9.096, 9.418, 22.029], [7.395, 5.508, 23.906], [2.14, 4.395, 24.196], [3.895, 2.984, 23.71], [6.8, 4.821, 16.432], [7.362, 0.502, 12.874], [0.023, 0.225, 15.772], [5.361, 0.17, 13.348], [3.94, 4.144, 20.083], [10.478, 4.009, 19.783], [5.891, 0.205, 18.2], [5.737, 1.166, 16.79], [9.665, 6.006, 15.488], [9.325, 7.662, 15.24], [5.58, 0.035, 15.507], [0.312, 10.02, 17.319], [8.45, 6.126, 17.0], [7.058, 2.227, 16.476], [8.805, 4.327, 15.299], [4.333, 2.182, 16.946], [3.506, 8.504, 17.658], [5.678, 4.453, 18.169], [4.094, 7.13, 16.9], [1.913, 3.1, 18.255], [9.242, 10.106, 18.159], [3.913, 1.436, 19.973], [4.396, 6.78, 19.715], [10.029, 7.037, 19.592], [7.488, 4.117, 20.208], [8.496, 7.821, 18.431], [10.048, 2.445, 15.32], [5.525, 4.906, 14.816]]}, "structure_after_r2SCAN": {"cell_angstrom": [10.5, 10.5, 31.0], "elements": "O O O O O Si Si O Si Si Si Si O O O O O O Si O O O Si O Si Si O Si Si O O O O O O Si O O O O Si O O O O Si Si Si O O O Si Si Si O O O O O O O Si O O O Si O O Si Si O O Hf Hf O Hf Hf O Hf O O O O O Hf O O O O Hf O O Hf Hf Hf Hf Hf O Hf O O Hf Hf O O O O O O O O Hf O O Hf O Hf O O O O O Hf O O Hf O O O O O Hf O O O O Hf O Hf O O O Hf O Yb O O Yb O O O Tc Tc O O Tc O O O O O O Tc O O O O O O Yb Yb O", "tags": "1110001010101101001111000100110001011100111010110101001111011100011100002121211222111211111221211111222121112222222222212111111221222111211212221111111111111111111111111111", "positions_angstrom": [[8.788, 10.31, 10.648], [1.739, 8.123, 10.424], [10.092, 5.992, 13.782], [3.056, 2.138, 5.4], [9.836, 2.84, 7.693], [6.588, 8.017, 8.649], [9.895, 6.852, 12.413], [6.633, 6.939, 7.445], [3.065, 8.241, 9.519], [5.746, 5.693, 6.957], [6.539, 3.374, 11.146], [9.728, 3.36, 6.138], [10.148, 8.33, 9.298], [7.509, 8.729, 19.514], [7.892, 8.933, 8.495], [1.529, 2.525, 14.45], [4.562, 0.267, 6.567], [6.863, 2.815, 7.633], [7.634, 6.307, 10.639], [1.92, 2.484, 11.876], [7.725, 2.272, 11.164], [6.518, 7.337, 10.11], [1.737, 2.535, 6.233], [1.404, 1.349, 7.31], [3.181, 6.99, 6.813], [10.233, 6.685, 9.575], [0.522, 5.616, 8.642], [4.098, 9.515, 7.434], [0.368, 2.495, 18.272], [3.334, 4.134, 13.406], [2.936, 9.624, 8.585], [5.341, 8.984, 8.323], [10.031, 4.957, 6.263], [9.991, 1.494, 12.296], [1.696, 6.51, 6.412], [0.897, 1.359, 11.388], [4.204, 8.156, 10.642], [2.779, 8.216, 12.784], [3.284, 7.019, 8.447], [5.412, 4.876, 8.319], [2.7, 2.629, 13.335], [0.544, 1.585, 9.824], [7.124, 4.817, 10.824], [1.871, 3.975, 7.002], [5.71, 3.592, 12.506], [6.883, 3.196, 6.038], [1.526, 8.768, 11.912], [4.815, 4.776, 13.281], [3.531, 8.483, 6.311], [1.683, -0.243, 17.659], [0.426, 2.668, 5.278], [4.294, 7.777, 12.239], [5.512, 3.273, 8.433], [0.095, 1.511, 8.265], [8.689, 6.227, 9.42], [8.316, 6.9, 12.007], [0.118, 6.215, 11.104], [1.48, 10.375, 11.705], [6.562, 4.777, 5.908], [5.37, 8.791, 12.818], [0.114, 8.306, 12.582], [9.131, 9.626, 9.187], [9.449, 0.382, 8.167], [4.343, 6.039, 6.233], [8.344, 2.953, 5.43], [8.492, 0.963, 11.784], [5.521, 2.85, 9.981], [4.656, 6.187, 12.446], [0.892, 5.282, 7.103], [4.426, 1.811, 6.191], [4.299, 2.592, 7.614], [5.72, 2.302, 5.343], [7.313, 1.198, 24.905], [0.361, 2.412, 21.251], [2.06, 0.054, 25.324], [0.248, 7.488, 21.121], [3.812, 1.205, 24.905], [5.811, 8.967, 21.642], [9.062, -0.337, 20.033], [2.057, 5.308, 25.332], [0.31, 2.458, 23.326], [9.06, 7.748, 25.274], [9.01, 6.325, 21.57], [7.318, 0.761, 19.778], [3.706, 2.25, 21.277], [5.565, 0.054, 25.328], [3.855, 1.513, 13.389], [3.839, 8.851, 19.871], [5.538, 1.159, 21.502], [7.338, 2.216, 21.248], [0.34, 9.117, 19.842], [0.307, 4.983, 23.518], [3.808, 6.458, 24.902], [2.159, -0.41, 20.07], [9.06, 9.116, 23.796], [5.618, 4.847, 20.046], [7.263, 7.509, 21.242], [5.578, 3.625, 21.702], [8.958, 4.957, 20.072], [9.984, 2.187, 16.97], [9.058, 5.306, 25.335], [0.309, 1.201, 24.905], [5.561, 9.119, 23.8], [2.008, 3.506, 21.712], [5.56, 5.31, 25.332], [0.339, 1.199, 19.337], [6.271, 6.77, 16.897], [0.609, 5.259, 16.169], [7.312, -0.267, 23.507], [5.559, 2.496, 25.28], [9.061, 2.493, 25.288], [2.059, 9.122, 23.796], [2.057, 7.749, 25.268], [0.309, 7.709, 23.315], [7.31, 6.455, 24.904], [0.309, -0.264, 23.51], [9.06, 3.865, 23.813], [7.319, 2.456, 23.326], [5.556, 7.75, 25.274], [2.059, 8.812, 21.67], [3.811, 7.71, 23.316], [7.265, 6.109, 19.578], [3.469, 4.176, 17.989], [1.838, 6.374, 20.963], [4.437, 7.536, 14.925], [5.511, -0.265, 20.128], [1.936, 1.032, 21.415], [7.315, 7.705, 23.318], [3.809, 4.982, 23.519], [9.188, 1.121, 21.391], [3.813, -0.264, 23.512], [5.56, 3.87, 23.81], [2.062, 2.496, 25.28], [1.117, 8.074, 16.196], [9.138, 3.644, 21.701], [3.339, 5.776, 16.624], [0.308, 6.457, 24.902], [5.511, 6.382, 21.408], [3.613, 7.227, 21.029], [9.059, 0.049, 25.326], [8.969, 8.913, 21.626], [7.312, 4.982, 23.518], [2.057, 3.869, 23.809], [3.812, 2.458, 23.323], [6.759, 4.369, 16.275], [7.64, 0.544, 13.075], [0.151, -0.055, 15.237], [5.506, 0.253, 13.211], [3.899, 3.589, 19.844], [10.347, 3.583, 19.415], [5.696, 0.171, 17.922], [5.343, 1.139, 16.583], [9.606, 5.55, 15.55], [9.038, 7.166, 15.818], [5.105, -0.026, 15.35], [0.476, 9.535, 16.675], [8.592, 5.193, 17.109], [6.705, 2.103, 16.134], [8.826, 4.018, 14.936], [4.041, 2.216, 16.859], [4.015, 8.453, 17.346], [5.473, 4.156, 17.852], [4.528, 7.092, 16.529], [1.838, 3.046, 17.873], [9.492, 9.336, 17.604], [3.797, 0.849, 19.723], [4.061, 6.008, 19.273], [9.861, 6.623, 19.227], [7.371, 3.622, 19.813], [8.236, 7.308, 18.003], [10.143, 2.081, 14.901], [5.562, 4.95, 14.693]]}, "run_times": ["melt and quench of 2 cells with the learned potential PET-MAD, 64 runs (172 atoms): 3,918 to 6,129 s each on 4 vCPUs (AMD EPYC).", "r²SCAN relaxation in VASP, 125 runs (172 atoms): 1,512 to 23,569 s each on 16 vCPUs (AMD EPYC, Intel Xeon).", "HSE06 single point in VASP, 4 runs (172 atoms): 1,584 to 2,868 s each on 16 vCPUs (AMD EPYC).", "r²SCAN relaxation in VASP, with no result as it passed its time limit, 2 runs: 24,004 s each on 16 vCPUs (AMD EPYC)."]}